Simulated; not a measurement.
{"formula": "Mg2AuBi", "space_group": "P4/mmm", "property": "relaxed structure and formation energy", "method": {"name": "r²SCAN", "program": "our DFT code", "known_error": "On compounds other than oxides and halides in our tests, it missed measured formation enthalpies by 0.06 eV per atom and volumes by 1.6% on average. Its competing phases and elements may have used any of our builds. Put on one zero, their energies agreed within 0.13 meV per atom in nine of ten, but about one magnetic run in fifty ended in another state."}, "notes": ["A learned potential took the relaxation's first steps, and DFT finished it. No distortion of lower symmetry was looked for, except any that an order of spins or orbitals brings, so the crystal may be unstable against one.", "The values with spin–orbit coupling rest on a further run, with no atom moved. All the others leave it out. In our tests on six compounds, our DFT code and VASP differed by 0.01 eV per atom on average in the coupling's effect on the formation energy.", "The hull is built from a list of measured and predicted phases of these elements, in the same method. Most of those were relaxed by a learned potential and then loosely by DFT, which in a few left the potential's cell as it was.", "In our tests the cohesive energies of 22 transition metals missed by 0.4 eV per atom on average, and a compound carries its elements' errors in proportion.", "Without spin–orbit coupling, which lowers free atoms of Tl, Pb, Bi and Po, the cohesive energy is too high.", "The states at the Fermi level are averaged over about 0.1 eV.", "The formation energy is relative to hcp Mg, fcc Au and rhombohedral Bi."], "structure": {"cell": {"a": 3.372, "c": 7.761}, "sites": [["Mg", "2g", 0, 0, 0.1963], ["Au", "1c", 0.5, 0.5, 0], ["Bi", "1d", 0.5, 0.5, 0.5]], "relaxed_in": "r²SCAN", "before_relaxation": {"source": "a calculated one from the Alexandria database", "space_group": "P4/mmm", "cell": {"a": 3.421, "c": 7.745}, "sites": [["Mg", "2g", 0, 0, 0.1959], ["Au", "1c", 0.5, 0.5, 0], ["Bi", "1d", 0.5, 0.5, 0.5]]}}, "values": {"formation_energy_eV_per_atom": -0.344, "energy_above_hull_meV_per_atom": 97, "cohesive_energy_eV_per_atom": 2.63, "band_gap_eV": 0.0, "states_at_fermi_level_per_eV_per_atom": 0.31, "unenhanced_sommerfeld_coefficient_mJ_per_K2_per_mol_of_atoms": 0.72, "density_g_per_cm3": 8.56, "volume_Å3_per_atom": 22.06, "magnetic_order": "none", "formation_energy_with_spin_orbit_eV_per_atom": -0.333, "band_gap_with_spin_orbit_eV": 0.0, "states_at_fermi_level_with_spin_orbit_per_eV_per_atom": 0.34, "dimensions_of_bonding": 3, "is_polar": false, "nearest_neighbours_Å": {"Mg–Au": 2.83, "Mg–Bi": 3.35}, "neighbours": {"Mg": "4 Au at 2.83 Å, 5 Mg (1 at 3.05 and 4 at 3.37 Å) and 4 Bi at 3.35 Å", "Au": "8 Mg at 2.83 Å [cube]", "Bi": "8 Mg at 3.35 Å and 4 Bi at 3.37 Å [cuboctahedron]"}, "shortest_distances_of_other_pairs_Å": {"Au–Au": 3.37, "Au–Bi": 3.88}, "lowest_mixture_of_other_formulas": [{"formula": "MgAu", "space_group": "Pm-3m", "share_of_atoms": 0.5, "formation_energy_eV_per_atom": -0.61, "structure_is_from": "the Materials Project"}, {"formula": "Mg3Bi2", "space_group": "Ia-3", "share_of_atoms": 0.417, "formation_energy_eV_per_atom": -0.324, "structure_is_from": "the Materials Project"}, {"formula": "Bi", "share_of_atoms": 0.083}], "energy_above_that_mixture_meV_per_atom": 97}, "notes_on_the_results": {"notes": ["Learned potentials relaxed some other structures of this formula and put them higher, and DFT didn't calculate them. The nearest is in space group Fm-3m, and is estimated to lie about 85 meV per atom higher.", "The relaxed crystal is itself among the listed phases, one from Alexandria.", "No moments survive from a start with parallel spins."]}, "run_times": {"relaxation_and_ground_state": ["The learned potential PET-MAD, first guess at the structure, which DFT may not use (4 atoms): 14 s on 4 vCPUs (AMD EPYC).", "Our DFT code, r²SCAN single point, 3 runs (4 atoms): from 6 s (100 k-points, spin-polarised) to 9 s (384 k-points, spin-polarised, light settings) on 4 vCPUs (AMD EPYC), summing to 21 s.", "Our DFT code, r²SCAN relaxation (4 atoms, 432 k-points, 8 steps): 11 s on 4 vCPUs (AMD EPYC).", "Our DFT code, r²SCAN relaxation (4 atoms, 2,352 k-points, 8 steps): 10 s on 16 vCPUs (AMD EPYC).", "Our DFT code, r²SCAN single point with band energies (4 atoms, 486 k-points, bands at 228 k-points): 15 s on 4 vCPUs (AMD EPYC).", "Our DFT code, r²SCAN single point with density of states (4 atoms, 1,600 k-points): 18 s on 4 vCPUs (AMD EPYC).", "Our DFT code, r²SCAN+SOC single point with density of states (4 atoms, 1,600 k-points): 18 s on 16 vCPUs (AMD EPYC).", "Together these used 13 vCPU-minutes."]}}